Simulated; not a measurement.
{"material": "amorphous SiO₂/largely crystalline HfO₂ with an oxide layer of 50% Po and 50% Ti", "family": "dipole layers between amorphous silica and largely crystalline hafnia", "design": {"dopant": "Po", "codopant": "Ti", "share": 50}, "added_cations_1e14_per_cm2": {"Po": 3.63, "Ti": 3.63}, "method": "Learned potentials made this structure. NEP89 quenched the two films, and PET-MAD relaxed them, and then, with every mass set to 25 u, melted the middle of the stack at 5000 K, held it at 3200 K for 4.5 ps, cooled it to 1400 K in 9 ps and then to 100 K, and relaxed it. r²SCAN at 500 eV (PAW, Γ point, dipole correction) then relaxed it for up to 12 steps, towards 0.12 eV/Å. Atoms tagged 0 stayed where the potentials put them, and those tagged 2 moved as one body. The undoped stacks' and crystalline oxides' values were calculated beforehand in the DFT code, with the same PAW files. A threshold shift is the vacuum step of a blank, which is the same stack with a layer of HfO₂, less this stack's.", "check_against_measurements": "This method missed its check: for six elements, differences between mean shifts were 0.32 V off, where 0.25 was allowed and predicting no change gives 0.44. That supports a large change's direction, and not its size. The other quantities are unchecked. No measured shift was compared for Po. Measured with Ti alone, in other stacks: about +0.25 V for 1 nm of its oxide (Maeng et al., Applied Physics Letters 96, 082905, 2010).", "limits": "There is no silicon channel, gate metal or fixed charge, and the layer was put at the interface by hand. The potentials have no explicit long-range electrostatics. PET-MAD's energies favour large dipoles more than r²SCAN's do, so it probably exaggerates differences between layers. The slab's free faces can set its gap. The melt's height is fixed by an assumed volume for each oxide, which the added thickness mostly repeats.", "note": "This is one small glass. Its step scatters from glass to glass by 0.6 to 1.2 V, depending on the layer, so only the mean of many is a prediction. A state's shares are as the DFT code divides it among the atoms, and another division would give other shares.", "zero_of_the_shifts": "The blank only adds HfO₂ to HfO₂, which should shift nothing, yet its vacuum step lies 0.26 ± 0.05 V from that of the stack with no layer, for an unknown cause. So the zero of these shifts is unsure by about that much, and those from the blank were mostly more negative than the measured ones.", "threshold_shift_of_all_cells_V": {"mean": -0.823, "standard_error": 0.069, "cells": 125, "mean_from_the_stack_with_no_layer": -0.55}, "left_out_of_the_mean_because": "the gap was under 0.2 eV", "r2SCAN": {"vacuum_step_hafnia_less_silica_eV": -0.397, "slab_gap_eV": 0.013, "highest_filled_state_shares": {"O": 0.86, "Si": 0.0, "Hf": 0.03, "Ti": 0.01, "Po": 0.09}, "lowest_empty_state_shares": {"O": 0.49, "Si": 0.02, "Hf": 0.0, "Ti": 0.0, "Po": 0.48}, "threshold_shift_V": -1.064, "largest_force_left_eV_per_angstrom": 0.166, "dopants": {"Po": {"effective_coordination_number": 3.64, "oxygen_bond_angstrom": 2.1, "share_of_its_oxygens_on_Si": 0.54, "share_of_its_oxygens_on_Hf": 0.46}, "Ti": {"effective_coordination_number": 4.47, "oxygen_bond_angstrom": 1.867, "share_of_its_oxygens_on_Si": 0.41, "share_of_its_oxygens_on_Hf": 0.53}}, "Si_O_Si_bridges": 38, "oxygens_on_one_Si": 20, "O_O_bonds": 0}, "structure_from_the_learned_potentials": {"cell_angstrom": [10.5, 10.5, 29.0], "elements": "O Si O O O O O O O O O O O Si Si Si O O Si Si O O O O Si Si O Si Si O Si O Si O O O O Si O Si Si O O O Si O O O O O Si O O O O O O O Si O Si O Si O O Si Si Si Si O O O Hf O O Hf Hf O O O O O O O O O O O O Hf O O O Hf O Hf O O O O O O Hf O Hf O O Hf Hf Hf O O Hf O O O Hf Hf O O O O Hf O Hf Hf O Hf O Hf O Hf O O Hf Hf O O O Hf O O O Hf O O O Ti O Po O O Po O Po O O O Ti O O O Po O O Ti Ti O", "tags": "011001110001000011001101111100011001001110000010100101100001111000110011111211222221112122211112112122211122112122221122112121221122211222111212111111111111111111111111", "positions_angstrom": [[9.02, 7.674, 5.885], [5.826, 8.413, 12.857], [3.126, 6.095, 10.721], [6.569, 7.898, 8.495], [5.704, 0.952, 7.537], [3.939, 5.025, 14.908], [7.283, 8.645, 13.505], [2.688, 1.855, 9.147], [7.184, 9.766, 5.947], [5.627, 4.313, 5.319], [6.888, 3.154, 7.204], [6.196, 7.797, 15.91], [9.786, 10.264, 5.845], [10.114, 6.482, 6.223], [3.222, 9.884, 6.165], [6.782, 3.162, 5.576], [0.654, 7.73, 16.624], [9.939, 8.124, 14.161], [4.653, 4.762, 6.585], [9.652, 3.538, 5.86], [5.632, 5.834, 10.123], [1.862, 10.158, 10.102], [3.261, 10.345, 7.717], [5.919, 2.374, 9.581], [3.004, 2.495, 10.596], [2.703, 7.268, 9.71], [1.394, 7.771, 10.518], [1.074, 9.223, 11.139], [9.175, 4.836, 8.482], [6.327, 1.685, 5.085], [5.993, 0.391, 6.013], [4.608, 9.486, 13.062], [5.044, 5.487, 13.853], [0.166, 2.249, 5.718], [3.303, 5.57, 6.16], [6.121, 8.259, 11.221], [5.41, 5.811, 7.551], [2.508, 6.942, 6.577], [4.027, 8.2, 9.54], [5.527, 1.135, 10.589], [4.403, 5.124, 10.909], [2.224, 7.022, 8.17], [3.272, 8.268, 6.085], [9.987, 6.098, 7.815], [8.67, 9.215, 6.376], [1.891, 0.118, 5.544], [4.795, 4.738, 12.413], [4.352, 3.371, 7.421], [2.171, 7.959, 14.492], [10.084, 5.055, 5.413], [0.534, 0.724, 6.248], [9.99, 4.435, 9.826], [1.067, 7.062, 5.866], [9.958, 9.436, 10.946], [5.538, 10.261, 9.714], [8.748, 9.251, 7.997], [8.274, 3.358, 5.004], [9.363, 3.619, 7.443], [5.638, 2.512, 8.01], [1.667, 2.759, 11.436], [5.568, 8.649, 9.761], [8.95, 2.411, 11.43], [0.716, 7.53, 15.024], [4.597, 10.316, 5.445], [0.81, 0.624, 7.877], [6.348, 6.304, 8.751], [7.9, 1.693, 12.529], [4.824, 8.34, 16.507], [2.168, 0.381, 8.767], [7.698, 5.417, 8.746], [6.813, 0.962, 11.536], [0.318, 5.939, 14.74], [3.548, 3.518, 16.197], [8.944, 4.218, 15.152], [4.099, 8.708, 20.324], [2.011, 0.8, 23.563], [1.028, 8.487, 18.425], [0.506, 3.573, 20.264], [3.76, 7.199, 23.995], [3.76, 10.006, 23.936], [7.258, 10.008, 23.943], [7.261, 1.949, 23.994], [3.76, 4.757, 23.941], [6.457, 6.694, 18.722], [10.217, 2.562, 17.705], [5.24, 1.406, 19.354], [9.0, 4.803, 21.987], [7.186, 3.398, 20.272], [9.009, 7.525, 22.18], [9.009, 0.803, 23.566], [5.508, 10.051, 21.982], [1.654, 9.602, 12.555], [3.844, 3.808, 10.197], [5.213, 3.396, 19.458], [4.044, 9.513, 15.76], [2.01, 6.051, 23.568], [8.27, 1.089, 18.804], [6.51, 5.068, 14.506], [8.999, 10.052, 21.982], [0.9, 0.223, 17.728], [7.258, 4.759, 23.949], [5.509, 4.803, 21.987], [5.511, 0.802, 23.567], [3.0, 1.689, 17.455], [4.237, 7.186, 18.977], [8.385, 6.529, 16.852], [3.76, 1.947, 23.993], [0.261, 3.388, 22.468], [9.342, 0.562, 16.907], [2.164, 4.929, 19.877], [2.008, 4.799, 21.985], [4.598, 4.028, 17.754], [3.762, 8.637, 22.465], [2.011, 2.272, 22.176], [5.51, 7.524, 22.182], [2.007, 10.048, 21.98], [6.917, 3.1, 15.439], [9.183, 10.145, 19.937], [0.258, 10.007, 23.933], [0.261, 7.199, 23.993], [10.459, 1.241, 20.039], [2.817, 9.239, 18.073], [0.261, 8.636, 22.464], [8.163, 1.749, 15.953], [7.26, 3.392, 22.471], [5.507, 10.067, 19.824], [7.262, 7.201, 23.996], [3.761, 3.388, 22.467], [7.943, 9.672, 16.07], [7.472, 8.229, 17.411], [0.262, 1.948, 23.993], [9.009, 6.053, 23.571], [5.512, 2.275, 22.182], [5.041, 2.499, 15.49], [9.049, 2.915, 19.533], [5.511, 6.052, 23.572], [9.01, 2.276, 22.18], [0.259, 4.757, 23.939], [9.173, 4.864, 18.922], [1.416, 2.074, 18.823], [3.339, 3.143, 20.259], [2.01, 7.522, 22.178], [1.902, 4.005, 18.1], [7.26, 8.642, 22.468], [8.841, 5.357, 12.366], [5.507, 9.03, 17.983], [5.145, 7.032, 13.401], [7.668, 5.386, 18.115], [4.116, 1.476, 11.291], [10.3, 3.91, 11.737], [2.04, 6.828, 19.153], [9.291, 9.136, 18.15], [8.689, 10.376, 9.694], [10.182, 10.421, 15.266], [0.182, 4.494, 16.458], [2.273, 0.395, 14.954], [3.975, 7.082, 17.034], [7.122, 3.845, 17.45], [2.937, 9.539, 13.929], [0.219, 8.823, 20.29], [7.292, 9.237, 20.216], [7.188, 2.716, 13.47], [8.472, 6.057, 14.227], [4.13, 5.465, 19.885], [8.73, 0.488, 13.142], [8.81, 9.642, 14.371], [2.62, 0.089, 16.723], [1.525, 3.443, 15.496]]}, "structure_after_r2SCAN": {"cell_angstrom": [10.5, 10.5, 29.0], "elements": "O Si O O O O O O O O O O O Si Si Si O O Si Si O O O O Si Si O Si Si O Si O Si O O O O Si O Si Si O O O Si O O O O O Si O O O O O O O Si O Si O Si O O Si Si Si Si O O O Hf O O Hf Hf O O O O O O O O O O O O Hf O O O Hf O Hf O O O O O O Hf O Hf O O Hf Hf Hf O O Hf O O O Hf Hf O O O O Hf O Hf Hf O Hf O Hf O Hf O O Hf Hf O O O Hf O O O Hf O O O Ti O Po O O Po O Po O O O Ti O O O Po O O Ti Ti O", "tags": "011001110001000011001101111100011001001110000010100101100001111000110011111211222221112122211112112122211122112122221122112121221122211222111212111111111111111111111111", "positions_angstrom": [[9.02, 7.674, 5.885], [5.896, 8.396, 12.872], [3.164, 6.021, 10.67], [6.569, 7.898, 8.495], [5.704, 0.952, 7.537], [3.931, 5.013, 14.87], [7.332, 8.676, 13.518], [2.702, 1.828, 9.2], [7.184, 9.766, 5.947], [5.627, 4.313, 5.319], [6.888, 3.154, 7.204], [6.41, 7.754, 15.942], [9.786, 10.264, 5.845], [10.114, 6.482, 6.223], [3.222, 9.884, 6.165], [6.782, 3.162, 5.576], [0.808, 7.629, 16.634], [10.023, 8.142, 14.274], [4.653, 4.762, 6.585], [9.652, 3.538, 5.86], [5.657, 5.832, 10.129], [1.849, 10.089, 10.064], [3.261, 10.345, 7.717], [5.944, 2.372, 9.572], [3.044, 2.456, 10.653], [2.738, 7.223, 9.702], [1.461, 7.69, 10.566], [1.124, 9.149, 11.138], [9.175, 4.836, 8.482], [6.327, 1.685, 5.085], [5.993, 0.391, 6.013], [4.653, 9.441, 13.014], [5.094, 5.457, 13.868], [0.166, 2.249, 5.718], [3.303, 5.57, 6.16], [6.199, 8.244, 11.218], [5.41, 5.811, 7.551], [2.508, 6.942, 6.577], [4.044, 8.199, 9.572], [5.586, 1.144, 10.589], [4.45, 5.081, 10.911], [2.224, 7.022, 8.17], [3.272, 8.268, 6.085], [9.987, 6.098, 7.815], [8.67, 9.215, 6.376], [1.891, 0.118, 5.544], [4.86, 4.731, 12.415], [4.352, 3.371, 7.421], [2.233, 7.812, 14.434], [10.084, 5.055, 5.413], [0.534, 0.724, 6.248], [9.965, 4.461, 9.844], [1.067, 7.062, 5.866], [10.003, 9.243, 10.893], [5.664, 10.244, 9.726], [8.748, 9.251, 7.997], [8.274, 3.358, 5.004], [9.363, 3.619, 7.443], [5.638, 2.512, 8.01], [1.737, 2.759, 11.506], [5.583, 8.628, 9.771], [9.094, 2.453, 11.503], [0.79, 7.41, 15.037], [4.597, 10.316, 5.445], [0.81, 0.624, 7.877], [6.348, 6.304, 8.751], [8.063, 1.629, 12.507], [5.013, 8.281, 16.5], [2.168, 0.381, 8.767], [7.698, 5.417, 8.746], [6.913, 1.022, 11.483], [0.287, 5.858, 14.767], [3.514, 3.46, 16.101], [8.854, 4.205, 15.428], [4.289, 8.678, 20.316], [2.209, 0.753, 23.555], [1.184, 8.444, 18.411], [0.683, 3.538, 20.248], [3.958, 7.152, 23.987], [3.958, 9.959, 23.928], [7.457, 9.961, 23.936], [7.46, 1.902, 23.986], [3.959, 4.709, 23.933], [6.659, 6.676, 18.782], [10.396, 2.477, 17.736], [5.414, 1.366, 19.288], [9.199, 4.756, 21.979], [7.352, 3.342, 20.266], [9.208, 7.477, 22.172], [9.208, 0.755, 23.558], [5.707, 10.004, 21.974], [1.702, 9.548, 12.546], [3.919, 3.743, 10.231], [5.414, 3.332, 19.345], [4.175, 9.402, 15.725], [2.209, 6.004, 23.56], [8.467, 1.06, 18.919], [6.532, 4.986, 14.533], [9.198, 10.005, 21.974], [1.054, 0.102, 17.682], [7.456, 4.712, 23.941], [5.708, 4.756, 21.979], [5.71, 0.754, 23.559], [3.092, 1.641, 17.408], [4.332, 7.159, 18.976], [8.52, 6.513, 16.908], [3.958, 1.9, 23.986], [0.459, 3.34, 22.46], [9.466, 0.547, 16.925], [2.359, 4.878, 19.882], [2.206, 4.751, 21.977], [4.506, 4.002, 17.699], [3.96, 8.59, 22.457], [2.209, 2.225, 22.168], [5.709, 7.477, 22.174], [2.206, 10.0, 21.972], [6.914, 3.032, 15.492], [9.394, 10.072, 19.961], [0.456, 9.959, 23.925], [0.46, 7.152, 23.986], [10.718, 1.144, 20.042], [2.996, 9.153, 18.076], [0.459, 8.589, 22.456], [8.061, 1.753, 16.312], [7.459, 3.345, 22.463], [5.693, 10.032, 19.839], [7.46, 7.153, 23.988], [3.959, 3.341, 22.459], [8.12, 9.636, 16.082], [7.636, 8.232, 17.485], [0.46, 1.9, 23.985], [9.207, 6.006, 23.563], [5.711, 2.227, 22.174], [5.025, 2.448, 15.428], [9.233, 2.828, 19.64], [5.71, 6.005, 23.564], [9.209, 2.229, 22.172], [0.458, 4.71, 23.931], [9.25, 4.657, 18.752], [1.637, 2.021, 18.883], [3.454, 3.052, 20.114], [2.209, 7.474, 22.17], [1.99, 4.002, 18.053], [7.458, 8.594, 22.46], [8.882, 5.223, 12.565], [5.66, 8.993, 17.973], [5.251, 7.009, 13.44], [7.724, 5.35, 18.101], [4.174, 1.416, 11.303], [10.386, 3.98, 11.738], [2.218, 6.773, 19.145], [9.474, 9.111, 18.137], [8.565, 10.088, 9.839], [10.149, 10.732, 15.125], [0.248, 4.361, 16.59], [2.318, 0.229, 14.965], [4.193, 7.006, 17.028], [6.801, 3.864, 17.59], [2.992, 9.41, 13.918], [0.405, 8.732, 20.273], [7.481, 9.177, 20.137], [7.391, 2.493, 13.626], [8.518, 5.989, 14.395], [4.324, 5.399, 19.857], [8.846, 0.29, 12.877], [8.911, 9.639, 14.353], [2.764, -0.001, 16.724], [1.51, 3.342, 15.464]]}, "run_times": ["melt and quench of 2 cells with the learned potential PET-MAD, 64 runs (168 atoms): 2,137 to 4,847 s each on 4 vCPUs (AMD EPYC, Intel Xeon).", "r²SCAN relaxation, 127 runs (168 atoms): 443 to 2,405 s each on 16 vCPUs (AMD EPYC, Intel Xeon).", "HSE06 single point, 4 runs (168 atoms): 873 to 1,854 s each on 16 vCPUs (AMD EPYC, Intel Xeon)."]}